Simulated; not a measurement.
{"formula": "RbPt4O8", "space_group": "R-3m", "property": "relaxed structure and formation energy", "method": {"name": "r²SCAN", "program": "our DFT code", "known_error": "On oxides and halides in our tests, it missed measured formation enthalpies by 0.07 eV per atom and volumes by 1% on average. Its competing phases and elements may have used any of our builds. Put on one zero, their energies agreed within 0.13 meV per atom in nine of ten, but about one magnetic run in fifty ended in another state."}, "notes": ["A learned potential took the relaxation's first steps, and DFT finished it. No distortion of lower symmetry was looked for, except any that an order of spins or orbitals brings, so the crystal may be unstable against one.", "The values with spin–orbit coupling rest on a further run, with no atom moved and the spins started along c. All the others leave it out. In our tests on six compounds, our DFT code and VASP differed by 0.01 eV per atom on average in the coupling's effect on the formation energy.", "The hull is built from a list of measured and predicted phases of these elements, in the same method. Most of those were relaxed by a learned potential and then loosely by DFT, which in a few left the potential's cell as it was.", "In our tests the cohesive energies of 22 transition metals missed by 0.4 eV per atom on average, and a compound carries its elements' errors in proportion.", "The states at the Fermi level are averaged over about 0.1 eV.", "A label such as Pt1 counts that element's sites, in the structure's order.", "The formation energy is relative to bcc Rb, fcc Pt and O₂ molecules.", "Our list of phases has no other structure of this formula, so none was compared.", "Without a U, r²SCAN can turn an insulating oxide or halide with moments into a metal.", "r²SCAN can give a metal moments that are too large, or that the real one lacks, and can choose the wrong order."], "caution": "Some of these results are doubtful; see the notes after them.", "values": {"formation_energy_eV_per_atom": -0.712, "energy_above_hull_meV_per_atom": 62, "cohesive_energy_eV_per_atom": 4.27, "band_gap_eV": 0.0, "states_at_fermi_level_per_eV_per_atom": 0.54, "unenhanced_sommerfeld_coefficient_mJ_per_K2_per_mol_of_atoms": 1.28, "density_g_per_cm3": 7.26, "volume_Å3_per_atom": 17.48, "magnetic_order": "ferromagnetic", "kind_of_order_is_decided_in_this_method": false, "net_moment_μB_per_formula_unit": 1.0, "formation_energy_with_spin_orbit_eV_per_atom": -0.733, "band_gap_with_spin_orbit_eV": 0.0, "states_at_fermi_level_with_spin_orbit_per_eV_per_atom": 0.55, "dimensions_of_bonding": 3, "is_polar": false, "nearest_neighbours_Å": {"Pt–O": 2.03, "Rb–O": 2.98}, "neighbours": {"Rb": "6 O at 2.98 Å", "Pt1": "6 O at 2.03 Å [PtO₆ octahedron, angles 81 to 99°]", "Pt2": "6 O (2 at 2.03 and 4 at 2.07 Å) [PtO₆ octahedron, angles 79 to 101°]", "O1": "3 Pt at 2.03 Å", "O2": "3 Pt (1 at 2.03 and 2 at 2.07 Å) and 1 Rb at 2.98 Å"}, "shortest_distances_of_other_pairs_Å": {"Pt–Pt": 3.15, "Rb–Pt": 3.76}, "lowest_mixture_of_other_formulas": [{"formula": "Rb2Pt3O7", "space_group": "P-1", "share_of_atoms": 0.462, "formation_energy_eV_per_atom": -0.962, "structure_is_by_analogy": true}, {"formula": "PtO2", "space_group": "Pnnm", "share_of_atoms": 0.404, "formation_energy_eV_per_atom": -0.625, "structure_is_from": "the Materials Project"}, {"formula": "Pt3O4", "space_group": "Pm-3n", "share_of_atoms": 0.135, "formation_energy_eV_per_atom": -0.575, "structure_is_from": "the Materials Project"}], "energy_above_that_mixture_meV_per_atom": 62}, "structure": {"cell": {"a": 6.31, "c": 19.77}, "sites": [["Rb", "3a", 0, 0, 0], ["Pt", "3b", 0, 0, 0.5], ["Pt", "9d", 0.5, 0, 0.5], ["O", "6c", 0, 0, 0.2124], ["O", "18h", 0.1693, 0.8307, 0.118]], "relaxed_in": "r²SCAN", "before_relaxation": {"source": "a calculated one from the Alexandria database", "space_group": "R-3m", "cell": {"a": 6.409, "c": 20.04}, "sites": [["Rb", "3a", 0, 0, 0], ["Pt", "3b", 0, 0, 0.5], ["Pt", "9d", 0.5, 0, 0.5], ["O", "6c", 0, 0, 0.2136], ["O", "18h", 0.1661, 0.8339, 0.1191]]}}, "notes_on_the_results": {"notes": ["Another state ties with parallel spins, which are shown by convention.", "Through its 6 O, each Pt shares edges with 6 Pt. That count leaves out Rb.", "The relaxed crystal is itself among the listed phases, one from Alexandria.", "The magnetic order is undecided, since the lowest states are too close to rank with confidence.", "Its Fermi level lies about 0.1 eV above a gap of about 1.8 eV, with 1 electron between them for every 13 atoms."]}, "run_times": {"relaxation_and_ground_state": ["The learned potential PET-MAD, first guess at the structure, which DFT may not use (13 atoms): 11 s on 4 vCPUs (Intel Xeon).", "Our DFT code, r²SCAN single point, 15 runs: from 7 s (13 atoms, 128 k-points, spin-polarised, light settings) to 2.1 min (26 atoms, 54 k-points, spin-polarised, light settings) on 4 vCPUs, summing to 8.7 min.", "Our DFT code, r²SCAN single point (26 atoms, 256 k-points, spin-polarised): 30 s on 16 vCPUs (Intel Xeon).", "Our DFT code, r²SCAN relaxation (13 atoms, 196 k-points, spin-polarised, 10 steps): 38 s on 4 vCPUs (Intel Xeon 6975P-C).", "Our DFT code, r²SCAN single point with band energies, 3 runs (13 atoms, 8×8×8 k-mesh, spin-polarised): from 17 s (bands at 23 k-points) to 29 s (bands at 11 k-points) on 16 vCPUs (Intel Xeon), summing to 71 s.", "Our DFT code, r²SCAN single point with density of states (13 atoms, 108 k-points, 864-point k-mesh for the density of states, spin-polarised): 22 s on 16 vCPUs (Intel Xeon).", "Our DFT code, r²SCAN+SOC single point with density of states (13 atoms, 108 k-points, 864-point k-mesh for the density of states): 49 s on 16 vCPUs (Intel Xeon).", "Together these used 84 vCPU-minutes."]}}